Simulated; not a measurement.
{"formula": "LaY3Mn4Si4", "space_group": "P4mm", "property": "electric field gradients and quadrupole couplings", "method": {"name": "r²SCAN", "program": "dft", "known_error": "In our tests on 74 crystals, none a known magnet or with a U, 83 quadrupole couplings lay typically 10% from the measured ones, but small ones can be far off, and in four salts with nearly degenerate d orbitals Fe's Mössbauer splittings were mostly 1.6 to 3 times too large."}, "notes": ["The gradients are for atoms at rest. Vzz is the tensor's principal value of largest size. A coupling is the size of eQVzz/h, for the isotope's tabulated quadrupole moment Q (Stone, IAEA, INDC(NDS)-0833, 2021). A site's number counts its element's sites in the structure's order.", "The gradients are those of the magnetic state, whose order, uneven filling of the orbitals or slight distortion can give a site a gradient or an asymmetry that the structure's symmetry forbids. Where it makes a site's atoms differ, the largest is given. An NQR line leaves out the hyperfine field of that order, which would split it.", "The remaining notes are on the crystal's structure and ground state.", "r²SCAN can give a metal moments that are too large, or that the real one lacks, and can choose the wrong order.", "r²SCAN's large moments on Mn made several metals' volumes over 5% too large in our tests."], "values": {"sites": {"La": {"Vzz_1e21_V_per_m2": 1.51, "asymmetry": 0.0, "isotope": "139La", "quadrupole_coupling_size_MHz": 7.53, "highest_NQR_line_MHz": 1.61}, "Y1": {"Vzz_1e21_V_per_m2": 0.32, "asymmetry": 0.0}, "Y2": {"Vzz_1e21_V_per_m2": 2.56, "asymmetry": 0.0}, "Y3": {"Vzz_1e21_V_per_m2": 0.29, "asymmetry": 0.0}, "Mn1": {"Vzz_1e21_V_per_m2": -0.52, "asymmetry": 0.2, "Vzz_axis": "at right angles to c", "isotope": "55Mn", "quadrupole_coupling_size_MHz": 4.12, "highest_NQR_line_MHz": 1.23}, "Mn2": {"Vzz_1e21_V_per_m2": 0.56, "asymmetry": 0.3, "Vzz_axis": "at right angles to c", "isotope": "55Mn", "quadrupole_coupling_size_MHz": 4.47, "highest_NQR_line_MHz": 1.32}, "Si1": {"Vzz_1e21_V_per_m2": 0.91, "asymmetry": 0.0}, "Si2": {"Vzz_1e21_V_per_m2": 0.55, "asymmetry": 0.0}, "Si3": {"Vzz_1e21_V_per_m2": 0.59, "asymmetry": 0.0}, "Si4": {"Vzz_1e21_V_per_m2": 1.71, "asymmetry": 0.0}}}, "structure": {"cell": {"a": 4.068, "c": 14.543}, "sites": [["La", "1a", 0, 0, 0], ["Y", "1a", 0, 0, 0.5024], ["Y", "1b", 0.5, 0.5, 0.1668], ["Y", "1b", 0.5, 0.5, 0.6537], ["Mn", "2c", 0.5, 0, 0.334], ["Mn", "2c", 0.5, 0, 0.822], ["Si", "1a", 0, 0, 0.2278], ["Si", "1a", 0, 0, 0.7149], ["Si", "1b", 0.5, 0.5, 0.4417], ["Si", "1b", 0.5, 0.5, 0.9258]], "relaxed_in": "r²SCAN", "starting_structure": "a calculated one from the Materials Project"}, "ground_state": {"method": "r²SCAN", "program": "dft", "energy_above_hull_meV_per_atom": 12, "magnetic_order": "antiferromagnetic"}, "notes_on_the_results": {"notes": ["By Löwdin's projections, Mn1's d orbitals hold 5.58 electrons, and dxy + dx²−y² − (dxz + dyz)/2 − dz² is 0.00, with z along the axis of Vzz; Mn2's d orbitals hold 5.58 electrons, and dxy + dx²−y² − (dxz + dyz)/2 − dz² is +0.03, with z along the axis of Vzz. These counts move charge from anions to cations, so they compare only between sites with like neighbours, and to about 0.03 electron. A positive imbalance makes Vzz more positive, but uneven p orbitals, which aren't counted, often outweigh it.", "At La, Y1, Y2, Y3, Si1, Si2, Si3 and Si4, a coarser mesh of k-points may change the gradient by up to a quarter, or by 0.04 × 10²¹ V/m² where it is small."]}, "run_times": {"this_property": ["r²SCAN single point with electric field gradients, 2 runs (24 atoms, spin-polarised): 66 s (196 k-points) and 85 s (484 k-points) on 16 vCPUs (AMD EPYC).", "r²SCAN single point (24 atoms, 196 k-points, spin-polarised): 79 s on 16 vCPUs (AMD EPYC).", "Together these used 61 vCPU-minutes."]}}